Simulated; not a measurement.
{"fragment": "H", "formula": "H", "covered_by": "PhEt*, 2 in the cell, or 1.3 a nm²", "abbreviations": {"PhEt": "ethylbenzene, C8H10"}, "face": "Ru(0001)", "about": "Part of a network of reactions for the thermal atomic layer deposition of Ru on itself. The slab was cut from the crystal at rev-vdW-DF2's lattice (a = 2.711, c = 4.276 Å), and is 6.4 Å thick, with its lowest 50% of atoms held. In rev-vdW-DF2's tests of this slab with Cl, CO and an adatom, a finer k-mesh than the energies' moved an energy of adsorption by up to 0.01 eV (0.5%), a wider cell (where the site was the same) by 0.01 eV (0.6%), and more held layers by 0.07 eV (3.3%), where the percentages are of those energies' mean size.", "method": "Plane-wave PAW DFT in our DFT code. rev-vdW-DF2 made the structures and vibrations, from starts that learned potentials proposed, and r²SCAN+rVV10, optB88-vdW and RPBE are single points on those structures. optB88-vdW is close kin to rev-vdW-DF2, so their agreement shows little. RPBE has no dispersion, so it binds large fragments too weakly, to the slab and to each other. A star marks what is adsorbed. Energies are electronic, with no zero-point energy unless they say so. PET-MAD ran with D3 dispersion. The slab is Ru100, with its lowest 50 atoms held, in a cell of 1.59 nm² by 25 Å, with a dipole correction. Its k-mesh is 2×2 shifted for structures and 3×3 shifted for energies, which are extrapolated from a Gaussian smearing of 0.2 eV. Each energy had a search for lower electronic states. rev-vdW-DF2's also tested for a magnet, and the other methods have spin only where it found one. In a bond or a structure the slab's atoms are marked (s) and the layer's (l), and z is from the slab's highest atom under the layer alone. Atoms count as bonded within 1.22 times the sum of their covalent radii plus 0.1 Å, and hollows of different stacking aren't told apart. Wavenumbers are with the slab held still, so by the reduced mass the stretch of a bond to one of its atoms is too low, by up to about half where that atom is much the lighter. The layer is held still too, so the stretch of a heavy atom's bond to one of its light atoms can be several times too low. The layer's copies are spectators, and whatever the equation names is added to them. Every structure has that same count, which stay whole on the slab but are arranged anew, and its energy is taken against the layer alone, as its own search arranged it, which needn't be the lowest way. What is added can squeeze the spectators into the rest of a small cell, which can cost more than on a wide face at this coverage. Only a metal atom that is added, bare or in a complex, may bond to spectators, and not if one of its ligands is their like. Any other bond to one counts as another species, and so as another step. Whether such a layer would form, or last at a process's temperature, isn't tested here.", "the_layer_alone_in_rev-vdW-DF2": {"copies_by_their_bonds": {"C to 1 Ru (×5)": 2}}, "known_errors": ["Against 9 binding energies of H, O and small molecules on Ru, Rh and Ir, derived from measurements, the mean absolute error was 0.33 eV (29% of the mean size) in rev-vdW-DF2, 0.49 (43%) in r²SCAN+rVV10, 0.33 (29%) in optB88-vdW and 0.29 (25%) in RPBE. In rev-vdW-DF2, all of them were too strong. RPBE's error is mostly that of NH₃ and two alkanes, which it binds too weakly or not at all. In rev-vdW-DF2, 7 differences between them of over 0.2 eV (0.61 on average) were 25% off, and 100% had the right sign. So rev-vdW-DF2 missed our pass mark (0.2 eV and 25%, with differences under 50% off and 85% right in sign). Trends between faces are barely tested. No measured case had a halogen, a precursor or a large ligand, or was on Mo or a compound.", "That check is of clean faces. Among spectators only two values were checked, water's binding among O on Ru and CO's barrier to burning among O on Rh (with 0.44 of a layer, against the measured 0.5), and the mean absolute error was 0.18 eV (20% of the mean size) in rev-vdW-DF2, 0.33 (37%) in r²SCAN+rVV10, 0.18 (21%) in optB88-vdW and 0.27 (30%) in RPBE. These are too few for a pass.", "A lower arrangement may exist. A fragment that is no step's reactant has seldom had such a start.", "Of 161 random states and tops on covered faces, a search twice as long from another seed found one lower by over 0.1 eV for 29 (18%), by 1.12 eV at most, and only a higher one for 25. It found one for 1 of the 2 that had none.", "In 14 random cases with no spin in the narrower cells, VASP's r²SCAN+rVV10 gave the saddles' heights over their two ends within 0.008 eV of this program's on average (1.0% of their mean size), and 0.04 eV at worst."], "search": "The learned potential PET-MAD relaxed 56 starts, and then 32 changes to the lowest. Another learned potential relaxed the lowest again. DFT relaxed 4 of the proposed structures.", "reaction": "0.5 H2(g) → H*", "its_energy_eV": {"covered": {"rev-vdW-DF2": -0.59, "r²SCAN+rVV10": -0.69, "optB88-vdW": -0.53, "RPBE": -0.44, "range": "0.25 eV, 44% of their mean size (0.16 eV without RPBE)", "signs": "agree"}, "clean": {"rev-vdW-DF2": -0.62, "r²SCAN+rVV10": -0.73, "optB88-vdW": -0.56, "RPBE": -0.47}}, "rise_from_the_clean_face_eV": {"rev-vdW-DF2": 0.03, "r²SCAN+rVV10": 0.03, "optB88-vdW": 0.03, "RPBE": 0.03, "range": "0.00 eV, of values near zero (0.00 eV without RPBE)", "signs": "too near zero to tell"}, "in_rev-vdW-DF2": {"bonded": "H to 3 Ru", "bonded_on_the_clean_face": "H to 3 Ru", "bonds_to_the_slab_Å": {"H1–Ru(s)": [1.9, 1.91, 1.92]}, "bader_charge_e": -0.27, "work_function_eV": {"the_layer_alone": 3.92, "with_it": 3.91}, "wavenumbers_cm-1": "769 792 1099", "to_the_nearest_spectators_Å": ["H1–H(l) 3.68", "H1–H(l) 4.06"], "structure_Å": "H1 0.00 0.00 1.03; Ru(s) 0.00 -1.55 -0.06; Ru(s) -1.37 0.78 -0.05; Ru(s) 1.38 0.78 -0.05; H(l) 1.29 -3.10 2.53; H(l) -3.31 -1.77 2.57"}, "notes": ["Some of the clean face's values are from a cell of another width."], "run_times": ["a search for a fragment's layers with the learned potential PET-MAD (208 atoms): 3,954 s on 16 vCPUs (AMD EPYC).", "anneals by molecular dynamics, and relaxations with a learned potential, and not DFT (136 atoms): 114 s on one shared H100.", "relaxations with a learned potential, and not DFT, 2 runs (136 to 137 atoms): 2 s each on one shared H100.", "rev-vdW-DF2 relaxation of a slab in our DFT code, 8 runs (136 to 137 atoms): 252 to 2,213 s each on 16 vCPUs (AMD EPYC, Intel Xeon).", "rev-vdW-DF2 single point on a slab in our DFT code, with a search for lower electronic states, 3 runs (136 to 137 atoms): 80 to 2,871 s each on 16 vCPUs (AMD EPYC, Intel Xeon).", "a search for a fragment's poses with the learned potential PET-MAD (101 atoms): 45 s on 16 vCPUs (AMD EPYC).", "a search for a fragment's poses among spectators with the learned potential PET-MAD (137 atoms): 453 s on 16 vCPUs (Intel Xeon).", "r²SCAN+rVV10 single point on a slab in our DFT code, with a search for lower electronic states, 2 runs (136 to 137 atoms): 338 to 437 s each on 16 vCPUs (AMD EPYC).", "optB88-vdW single point on a slab in our DFT code, with a search for lower electronic states, 2 runs (136 to 137 atoms): 120 to 127 s each on 16 vCPUs (AMD EPYC).", "RPBE single point on a slab in our DFT code, with a search for lower electronic states, 2 runs (136 to 137 atoms): 87 to 109 s each on 16 vCPUs (AMD EPYC).", "rev-vdW-DF2 force constants of an adsorbate by finite differences in our DFT code (137 atoms): 234 s on 16 vCPUs (AMD EPYC)."]}